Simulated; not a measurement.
{"material": "amorphous Ge₂₈As₁₀Se₅₃S₉", "family": "infrared chalcogenide glasses", "design": {"base": "Se", "second": "As", "second_percent": 10, "third": "S", "third_percent": 9, "fourth": "Ge", "fourth_percent": 28}, "nominal_atomic_percent": {"As": 10.0, "Ge": 28.0, "S": 9.0, "Se": 53.0}, "method": "One cell of this glass, which learned potentials quenched from the melt and DFT then relaxed. One cell's values scatter about the glass's. The melts were cooled under a load, which was chosen to bring six trial glasses near their measured densities. So fast a quench leaves more disorder than a real glass has, and the composition may really crystallise or unmix. VASP then calculated the cells in r²SCAN+rVV10 at one k-point, without spin. A cell counts as relaxed if no force is over 0.15 eV/Å. A learned potential proposes how the ions follow a strain or a field, and directions in which it slides are pinned. That can leave one cell's modulus a fifth too high. The moduli are Voigt's averages, an upper bound. Neighbours are counted within 0.4 Å of the sum of their covalent radii but not across four-membered rings, and their means are over the atoms. The mean bond length averages each kind of bond's median. The formation energy is from the elements' crystals and molecules, whose runs had their own cutoff and k-meshes, with no correction. The electrons' responses are plain r²SCAN's. The spectrum is of independent electrons on a finer mesh, with the empty bands raised by HSE06's shift. Tauc's line is fitted where α is 100,000 to 400,000 per cm. The index is at 1550 nm, from that spectrum alone. The index leaves out the defects' absorption, below the Tauc gap or under 0.25 eV in r²SCAN. A nearly gapless cell's index can be a fifth from the others'.", "check_against_measurements": {"summary": "Against measurements on chalcogenide films and glasses, this method's mean error, and its root-mean-square error in a change, were: density 3% low and 4% (32 cases, and 1 with no value); Young's modulus 14% low and 20% (32 cases); index 7% high and 11% (18 cases); dielectric constant κ 4% high and 24% (8 cases, and 2 with no value); Tauc gap 22% low and 29% (27 cases). Over amorphous materials of all sorts, they were 1% high and 2% for 50 bond lengths, and 1% high and 13% for 53 coordination numbers. Between like materials the Tauc gap did no better than predicting no change. There were too few cases to judge dielectric constant κ. No formation energy or thermal conductivity was compared.", "properties": {"density": {"bar": "met", "least_change_taken_as_resolved": "10%"}, "Young's modulus": {"bar": "missed, with an error in a change of 20%, against a bar of 13% and 44% for predicting no change", "least_change_taken_as_resolved": "22%"}, "refractive index": {"bar": "missed, with an error in a change of 11%, against a bar of 3.5% and 22% for predicting no change", "least_change_taken_as_resolved": "13%"}, "mean bond length": {"bar": "missed, with an error in a change of 2.7% among films, against a bar of 2% and 22% for predicting no change", "least_change_taken_as_resolved": "4%"}, "mean coordination number": {"bar": "missed, with an error in a change of 13% (15% among films), against a bar of 10% and 69% for predicting no change", "least_change_taken_as_resolved": "17%"}}, "failed": {"Tauc gap, between like materials": "an error in a change of 29%, against a bar of 9% and 24% for predicting no change"}}, "atoms_in_the_cell": {"As": 10, "Ge": 28, "S": 9, "Se": 53}, "density_g_per_cm3": 4.219, "youngs_modulus_gpa": 21.818, "mean_coordination": 2.64, "mean_bond_length_angstrom": 2.384, "formation_energy_ev_per_atom": -0.164, "static_dielectric_constant": 11.694, "refractive_index": 2.685, "tauc_gap_ev": 1.623, "bulk_modulus_gpa": 16.862, "shear_modulus_gpa": 8.494, "electronic_dielectric_constant": 7.227, "hse06_gap_between_levels_at_gamma_ev": 1.195, "failures": [], "structure_from_the_learned_potential": {"cubic_cell_side_angstrom": 14.215, "positions_angstrom": {"As": [[12.742, 5.193, 14.137], [3.128, 5.266, 5.806], [9.841, 9.644, 3.484], [0.846, 8.642, 8.51], [11.763, 3.899, 1.82], [4.499, 9.682, 9.509], [13.173, 0.061, 3.321], [12.94, 14.15, 5.817], [10.982, 7.158, 0.112], [8.467, 12.516, 1.551]], "Ge": [[11.852, 9.817, 7.638], [7.958, 5.157, 0.442], [11.076, 12.309, 13.192], [8.208, 0.268, 8.269], [8.308, 10.437, 0.162], [11.113, 0.601, 10.181], [9.416, 8.006, 7.178], [5.722, 3.655, 3.743], [4.809, 6.547, 2.635], [5.539, 12.533, 8.285], [2.158, 8.381, 4.349], [4.244, 12.459, 0.245], [4.855, 9.562, 0.348], [12.13, 6.427, 9.324], [1.712, 3.877, 12.067], [8.932, 2.426, 3.066], [10.405, 2.326, 5.715], [10.428, 2.95, 9.531], [3.493, 4.744, 9.599], [8.73, 6.089, 10.395], [1.942, 1.446, 5.13], [13.827, 10.468, 4.409], [6.858, 12.435, 11.486], [14.048, 7.952, 1.765], [1.792, 0.831, 13.847], [5.676, 4.935, 11.943], [5.257, 1.14, 6.293], [13.993, 13.868, 12.018]], "S": [[2.003, 13.9, 11.946], [2.714, 2.867, 13.769], [4.746, 7.305, 0.526], [10.014, 0.776, 4.124], [11.763, 7.481, 7.211], [6.534, 9.916, 13.118], [12.037, 4.285, 8.683], [13.466, 10.301, 9.01], [1.499, 10.137, 5.6]], "Se": [[10.32, 13.402, 8.432], [8.715, 8.513, 1.561], [10.658, 7.375, 10.895], [2.8, 13.923, 1.422], [5.637, 3.747, 9.895], [0.078, 6.93, 10.063], [3.35, 6.449, 8.004], [4.063, 0.802, 4.265], [7.278, 14.077, 6.091], [0.106, 12.165, 2.821], [6.181, 3.672, 13.864], [0.469, 5.712, 1.183], [12.904, 8.324, 3.803], [1.851, 3.355, 6.596], [3.988, 0.321, 8.042], [0.661, 1.745, 3.151], [3.285, 5.829, 11.837], [8.884, 2.607, 7.687], [3.661, 4.422, 2.757], [12.675, 8.856, 0.068], [10.304, 0.226, 12.382], [13.642, 0.934, 13.991], [9.512, 4.206, 4.568], [7.017, 6.939, 11.806], [9.687, 2.977, 0.855], [13.196, 11.685, 12.364], [10.973, 6.125, 2.313], [0.983, 14.008, 6.538], [1.105, 6.384, 5.069], [8.348, 11.51, 3.716], [5.842, 3.504, 6.14], [3.075, 10.62, 13.405], [9.589, 10.055, 8.354], [11.836, 11.053, 5.641], [2.154, 9.46, 10.318], [1.854, 9.097, 2.079], [4.418, 10.422, 7.29], [8.611, 8.087, 4.959], [1.825, 3.069, 9.849], [5.134, 11.133, 2.086], [9.078, 3.874, 11.226], [10.89, 12.514, 1.343], [5.801, 13.799, 13.312], [9.819, 10.423, 12.531], [4.556, 8.089, 4.441], [4.54, 11.939, 10.505], [13.552, 4.235, 12.115], [6.695, 1.77, 2.667], [13.446, 0.562, 9.911], [7.043, 5.603, 2.974], [12.672, 2.313, 6.245], [8.166, 6.191, 8.063], [7.021, 0.557, 10.212]]}}, "structure_relaxed_by_dft": {"cubic_cell_side_angstrom": 14.189, "positions_angstrom": {"As": [[12.628, 5.014, 14.006], [3.105, 5.257, 5.772], [9.728, 9.527, 3.411], [0.981, 8.583, 8.503], [11.647, 3.873, 1.791], [4.416, 9.61, 9.667], [13.199, 0.086, 3.3], [12.962, 14.062, 5.806], [10.991, 6.932, 14.165], [8.43, 12.472, 1.528]], "Ge": [[11.924, 9.756, 7.501], [7.828, 5.223, 0.643], [11.094, 12.261, 13.162], [8.209, 0.24, 8.267], [8.276, 10.387, 0.154], [11.13, 0.599, 10.199], [9.447, 7.934, 7.085], [5.241, 3.177, 3.576], [4.677, 6.518, 2.615], [5.458, 12.44, 8.256], [2.17, 8.331, 4.322], [4.258, 12.583, 0.238], [4.862, 9.637, 0.384], [12.188, 6.388, 9.197], [1.328, 4.518, 12.165], [8.856, 2.269, 3.157], [10.45, 2.32, 5.77], [10.448, 2.926, 9.522], [3.554, 4.869, 9.735], [8.847, 6.121, 10.331], [1.991, 1.458, 5.17], [13.86, 10.431, 4.226], [6.884, 12.439, 11.455], [14.073, 7.746, 1.646], [1.836, 1.059, 13.801], [5.808, 5.13, 11.895], [5.269, 1.146, 6.404], [14.035, 13.825, 12.073]], "S": [[2.061, 13.944, 11.96], [2.481, 3.121, 13.76], [4.985, 7.422, 0.55], [10.095, 0.712, 4.269], [11.793, 7.44, 7.065], [6.489, 10.007, 13.051], [11.991, 4.255, 8.519], [13.519, 10.239, 8.898], [1.51, 10.152, 5.488]], "Se": [[10.325, 13.334, 8.484], [8.504, 8.47, 1.558], [10.781, 7.402, 10.76], [2.889, 14.093, 1.406], [5.756, 3.906, 9.867], [0.129, 6.87, 10.015], [3.476, 6.442, 7.966], [4.085, 0.611, 4.385], [7.273, 13.993, 6.119], [0.113, 12.153, 2.649], [6.075, 3.827, 13.835], [0.532, 5.507, 1.089], [12.866, 8.317, 3.623], [1.923, 3.32, 6.668], [3.967, 0.279, 8.13], [0.688, 1.785, 3.206], [3.718, 6.238, 11.729], [8.866, 2.568, 7.696], [2.988, 4.958, 2.602], [12.666, 8.629, 14.114], [10.317, 0.222, 12.407], [13.64, 0.808, 14.079], [9.484, 4.12, 4.583], [7.341, 7.012, 11.862], [9.55, 2.943, 0.946], [13.182, 11.627, 12.279], [10.875, 6.099, 2.284], [1.023, 13.957, 6.551], [1.032, 6.472, 5.251], [8.366, 11.504, 3.712], [5.837, 3.403, 6.096], [3.068, 10.711, 13.431], [9.646, 10.02, 8.186], [11.883, 11.005, 5.504], [2.07, 9.493, 10.437], [1.856, 8.997, 2.014], [4.257, 10.299, 7.428], [8.549, 7.943, 4.911], [1.813, 3.336, 10.025], [5.155, 11.25, 2.085], [9.148, 3.927, 11.19], [10.883, 12.44, 1.339], [5.856, 13.854, 13.266], [9.796, 10.403, 12.498], [4.548, 8.111, 4.428], [4.544, 11.918, 10.547], [13.003, 3.812, 12.077], [6.819, 1.319, 2.738], [13.466, 0.59, 9.978], [6.798, 5.395, 3.035], [12.708, 2.231, 6.368], [8.131, 6.214, 8.038], [6.998, 0.565, 10.193]]}}, "run_times": ["melt and quench on a learned NEP in LAMMPS, and an anneal on PET-MAD-S 1.6, 6 runs (100 atoms): 958 to 1,027 s each on 4 vCPUs (AMD EPYC).", "r²SCAN+rVV10 relaxation in VASP, 6 runs (100 atoms): 809 to 1,643 s each on 16 vCPUs (AMD EPYC).", "r²SCAN response to a field in VASP, 4 runs (100 atoms): 1,312 to 2,097 s each on 16 vCPUs (AMD EPYC, Intel Xeon).", "r²SCAN+rVV10 force constants in VASP, 4 runs (100 atoms): 460 to 775 s each on 16 vCPUs (AMD EPYC, Intel Xeon).", "r²SCAN+rVV10 elastic constants in VASP, 6 runs (100 atoms): 774 to 3,764 s each on 16 vCPUs (AMD EPYC, Intel Xeon).", "HSE06 levels in VASP, 4 runs (100 atoms): 168 to 296 s each on 16 vCPUs (AMD EPYC).", "r²SCAN optical spectrum in VASP, 4 runs (100 atoms): 418 to 933 s each on 16 vCPUs (AMD EPYC, Intel Xeon)."]}